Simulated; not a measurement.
{"formula": "LiNbO3", "space_group": "R3c", "property": "a dopant's or impurity's charge states, levels and formation energy", "of": {"defect": "Ru on Nb's site"}, "series": ["Guests on Nb's site in LiNbO3 (R3c)", "Ru on Nb's site in different crystals"], "results": {"r²SCAN": {"method": {"name": "r²SCAN supercell at one k-point, searched from several starting structures in PBEsol, corrected for its size, and set against HSE06's band edges, with the energies of the states that are stable or nearly so from a larger supercell of 190 atoms", "program": "VASP 6.6.1 for the supercells and the alignment of the band edges, and our DFT code for the host's permittivities, gap in HSE06 and competing phases, with our own scripts for the search, the relaxations and the size correction", "known_error": "As it's run here, against 33 measured levels of 4d and 5d metals on a site (21 in Si or Ge), this method was 0.18 eV off on average, or 14% of the gap (35% at worst), and mostly too high, where guessing mid-gap is 26% off. Any that it didn't find in the gap (5) count as at its edge. That passed our mark. The tests of the method as it's run here weren't blind: the calculation, and our rules for which values count, were refined after results on those cases had been seen, though nothing was fitted to them. Formation energies were checked only for 8 interstitial 3d metals in Si, and were 0.43 eV (16%) from measured ones on average, and mostly too low.", "formation_energies": "They are VASP's, all raised by 0.51 eV, which is our DFT code's difference from it on single points at a charge of 0, each with its own elements. That is because VASP's PAW files here are lighter. The codes' difference can change with the guest's valence and bonds, so at another charge most of that shift may not apply."}, "values": {"host_band_gap_in_HSE06_eV": 5.03, "stable_charges": [3, 2, 1, 0, -1, -2, -3], "further_charges_may_be_stable": true, "transition_levels": [{"charges": "+3/+2", "above_valence_band_eV": 1.25, "below_conduction_band_eV": 3.78}, {"charges": "+2/+1", "above_valence_band_eV": 1.47, "below_conduction_band_eV": 3.56}, {"charges": "+1/0", "above_valence_band_eV": 1.72, "below_conduction_band_eV": 3.31}, {"charges": "0/-1", "above_valence_band_eV": 3.19, "below_conduction_band_eV": 1.84}, {"charges": "-1/-2", "above_valence_band_eV": 3.54, "below_conduction_band_eV": 1.49}, {"charges": "-2/-3", "above_valence_band_eV": 3.91, "below_conduction_band_eV": 1.12}], "formation_energy_with_fermi_level_at_valence_band_top_eV": {"+3": -3.84, "+2": -2.59, "+1": -1.12, "0": 0.61, "-1": 3.8, "-2": 7.33, "-3": 11.24}, "formation_energy_with_fermi_level_in_mid_gap_eV": 0.61, "growth_for_these_energies": {"favours_the_defect": "most", "chemical_potentials_from_elements_at_0_K_eV": {"Ru": -1.39, "Nb": -7.72}, "in_equilibrium_with": ["O₂ gas at 1000 K and 1 bar", "solid RuO₂ from the Materials Project", "solid Li₃NbO₄ from the Materials Project"]}, "unpaired_electrons": {"+3": 0, "+2": 1, "+1": 2, "0": 3, "-1": 2, "-2": 1, "-3": 0}, "capture_of_a_carrier": {"charge_before": -1, "captures": "hole", "zero_phonon_line_eV": 3.19, "relaxation_energy_eV": 0.77, "mean_phonon_energy_meV": 81, "huang_rhys_factor": 9.5, "classical_barrier_to_nonradiative_capture_eV": 1.88, "emission_peak_if_radiative_eV": 2.42, "emission_width_at_300_K_eV": 0.62}}, "bader_charges": {"method": "Bader's partition of r²SCAN's density in our DFT code, on VASP's structures and spins, in units of e. They are usually much smaller than formal charges.", "by_the_cell's_charge": {"+3": {"guest": 2.53, "atom_that_it_replaces": 2.87, "nearest_neighbours": [{"element": "O", "count": 6, "mean_charge": -0.95, "in_the_perfect_crystal": -1.26}]}, "+2": {"guest": 2.42, "atom_that_it_replaces": 2.87, "nearest_neighbours": [{"element": "O", "count": 6, "mean_charge": -1.01, "in_the_perfect_crystal": -1.26}]}, "+1": {"guest": 2.3, "atom_that_it_replaces": 2.87, "nearest_neighbours": [{"element": "O", "count": 6, "mean_charge": -1.08, "in_the_perfect_crystal": -1.26}]}, "0": {"guest": 2.18, "atom_that_it_replaces": 2.87, "nearest_neighbours": [{"element": "O", "count": 6, "mean_charge": -1.15, "in_the_perfect_crystal": -1.26}]}, "−1": {"guest": 1.95, "atom_that_it_replaces": 2.87, "nearest_neighbours": [{"element": "O", "count": 6, "mean_charge": -1.18, "in_the_perfect_crystal": -1.26}]}, "−2": {"guest": 1.71, "atom_that_it_replaces": 2.87, "nearest_neighbours": [{"element": "O", "count": 6, "mean_charge": -1.2, "in_the_perfect_crystal": -1.26}]}, "−3": {"guest": 1.49, "atom_that_it_replaces": 2.87, "nearest_neighbours": [{"element": "O", "count": 6, "mean_charge": -1.2, "in_the_perfect_crystal": -1.26}]}}}, "second_code": {"method": "Our DFT code repeated the stable states in r²SCAN as single points on VASP's structures and spins, with its own PAW files and its own energies of the elements. It then searched each for a lower electronic state, with the spin free and the atoms held. The structures, the band edges, any change in a larger supercell and any hydrogen-like estimate are taken from the first calculation, so those aren't checked.", "levels_above_valence_band": {"(+3/+2)": {"VASP_eV": 1.25, "dft_eV": 1.26, "difference_as_percent_of_the_gap": 0.3}, "(+2/+1)": {"VASP_eV": 1.47, "dft_eV": 1.5, "difference_as_percent_of_the_gap": 0.4}, "(+1/0)": {"VASP_eV": 1.72, "dft_eV": 1.73, "difference_as_percent_of_the_gap": 0.2}, "(0/−1)": {"VASP_eV": 3.19, "dft_eV": 3.18, "difference_as_percent_of_the_gap": -0.2}, "(−1/−2)": {"VASP_eV": 3.54, "dft_eV": 3.55, "difference_as_percent_of_the_gap": 0.3}, "(−2/−3)": {"VASP_eV": 3.91, "dft_eV": 3.99, "difference_as_percent_of_the_gap": 1.5}}, "formation_energy_from_the_elements_in_mid_gap": {"dft_eV": 6.93, "difference_as_percent": 7.9}, "search_by_charge": {"+3": "It found no state more than 0.05 eV lower.", "+2": "It found no state more than 0.05 eV lower.", "+1": "It found no state more than 0.05 eV lower.", "0": "It found no state more than 0.05 eV lower.", "−1": "It found no state more than 0.05 eV lower.", "−2": "It found no state more than 0.05 eV lower.", "−3": "It found no state more than 0.05 eV lower."}}, "g0w0": {"method": "Our DFT code ran G₀W₀ from r²SCAN, without spin–orbit coupling, on the host's own cell, with a k-mesh of 3×3×3, and on the defect's closed shells, with the supercell's 80 sites and one k-point. A closed shell's quasiparticle gives the level with the atoms held, and our own code corrects that for the cell's size, taking its charge as a point. VASP's energy of the relaxation that follows is added where an electron leaves, and subtracted where one arrives. A level that takes several electrons at once is the mean of its steps. These levels weren't converged in the cell's size or checked against measurements, and a d or f level can depend strongly on the functional from which G₀W₀ starts.", "host's_gap_eV": 5.3, "levels": {"(+3/+2)": {"r²SCAN's_level_as_percent_of_HSE06's_gap": 25, "G₀W₀'s_level_above_its_valence_band_eV": 1.1, "as_percent_of_its_gap": 21, "steps": [{"from_charge": 3, "to_charge": 2, "G₀W₀'s_level_with_the_atoms_held_eV": 1.71, "r²SCAN's_relaxation_energy_eV": 0.6, "change_in_a_larger_supercell_eV": -0.01}]}, "(−2/−3)": {"r²SCAN's_level_as_percent_of_HSE06's_gap": 78, "G₀W₀'s_level_above_its_valence_band_eV": 4.14, "as_percent_of_its_gap": 78, "steps": [{"from_charge": -3, "to_charge": -2, "G₀W₀'s_level_with_the_atoms_held_eV": 3.7, "r²SCAN's_relaxation_energy_eV": 0.47, "change_in_a_larger_supercell_eV": -0.03}]}}}}, "HSE06": {"method": {"name": "HSE06 supercell at one k-point, with the atoms relaxed from where r²SCAN left them after a search in PBEsol, and also from where the other hybrid did, and corrected for its size, with r²SCAN's changes of energy in a larger supercell of 190 atoms", "program": "Our DFT code, after the semilocal runs in VASP 6.6.1, with our own scripts for the search, the relaxations and the size correction", "known_error": "As it's run here, against 33 measured levels of 4d and 5d metals on a site (21 in Si or Ge), this method was 0.12 eV off on average, or 10% of the gap (32% at worst), and mostly too high, where guessing mid-gap is 26% off. Any that it didn't find in the gap (6) count as at its edge. That passed our mark. The tests of the method as it's run here weren't blind: the calculation, and our rules for which values count, were refined after results on those cases had been seen, though nothing was fitted to them."}, "values": {"host_band_gap_eV": 5.13, "stable_charges": [3, 2, 1, 0, -1, -2, -3], "further_charges_may_be_stable": true, "transition_levels": [{"charges": "+3/+2", "above_valence_band_eV": 0.82, "below_conduction_band_eV": 4.31}, {"charges": "+2/+1", "above_valence_band_eV": 1.16, "below_conduction_band_eV": 3.97}, {"charges": "+1/0", "above_valence_band_eV": 1.48, "below_conduction_band_eV": 3.65}, {"charges": "0/-1", "above_valence_band_eV": 2.94, "below_conduction_band_eV": 2.19}, {"charges": "-1/-2", "above_valence_band_eV": 3.41, "below_conduction_band_eV": 1.72}, {"charges": "-2/-3", "above_valence_band_eV": 4.07, "below_conduction_band_eV": 1.06}], "capture_of_a_carrier": {"charge_before": -1, "captures": "hole", "zero_phonon_line_eV": 2.94, "relaxation_energy_eV": 0.91, "mean_phonon_energy_meV": 84, "huang_rhys_factor": 10.9, "classical_barrier_to_nonradiative_capture_eV": 1.12, "emission_peak_if_radiative_eV": 2.02, "emission_width_at_300_K_eV": 0.68}}}, "DD-RSH-CAM": {"method": {"name": "DD-RSH-CAM supercell at one k-point, with the atoms relaxed from where r²SCAN left them after a search in PBEsol, and also from where the other hybrid did, and corrected for its size, with r²SCAN's changes of energy in a larger supercell of 190 atoms", "program": "Our DFT code, after the semilocal runs in VASP 6.6.1, with our own scripts for the search, the relaxations and the size correction", "known_error": "As it's run here, against 31 measured levels of 4d and 5d metals on a site (21 in Si or Ge), this method was 0.17 eV off on average, or 13% of the gap (32% at worst), and mostly too high, where guessing mid-gap is 25% off. Any that it didn't find in the gap (6) count as at its edge. That passed our mark. It gave no value for 2 more. The tests of the method as it's run here weren't blind: the calculation, and our rules for which values count, were refined after results on those cases had been seen, though nothing was fitted to them."}, "values": {"host_band_gap_eV": 6.19, "stable_charges": [3, 2, 1, 0, -1, -2, -3], "further_charges_may_be_stable": true, "transition_levels": [{"charges": "+3/+2", "above_valence_band_eV": 1.23, "below_conduction_band_eV": 4.97}, {"charges": "+2/+1", "above_valence_band_eV": 1.92, "below_conduction_band_eV": 4.28}, {"charges": "+1/0", "above_valence_band_eV": 2.07, "below_conduction_band_eV": 4.13}, {"charges": "0/-1", "above_valence_band_eV": 3.49, "below_conduction_band_eV": 2.71}, {"charges": "-1/-2", "above_valence_band_eV": 3.99, "below_conduction_band_eV": 2.2}, {"charges": "-2/-3", "above_valence_band_eV": 4.74, "below_conduction_band_eV": 1.45}], "capture_of_a_carrier": {"charge_before": -1, "captures": "hole", "zero_phonon_line_eV": 3.49, "relaxation_energy_eV": 0.98, "mean_phonon_energy_meV": 85, "huang_rhys_factor": 11.5, "classical_barrier_to_nonradiative_capture_eV": 1.62, "emission_peak_if_radiative_eV": 2.51, "emission_width_at_300_K_eV": 0.7}}}}, "formation_energy_from_the_elements_in_mid_gap": {"about": "The guest comes from its element at 0 K, and any atom that it replaces returns to its own, so no compound limits their chemical potentials. The Fermi level is in the middle of HSE06's gap, and each method has its own lowest charge there. The elements have r²SCAN's structures and magnetic orders in each method, but for weak moments and moves worth under 0.05 eV, and any change that r²SCAN found in a larger supercell is added in each. Unless it's noted otherwise, the r²SCAN and rev-vdW-DF2 values are VASP's, shifted by our DFT code's difference from it on single points in r²SCAN. The HSE06 value comes from the same code and supercells as its levels, with no dispersion forces. The rev-vdW-DF2 value comes from single points in VASP on r²SCAN's structures and spins, at each charge within 0.5 eV of the lowest in r²SCAN. HSE06's and rev-vdW-DF2's formation energies haven't been checked against measurements. HSE06's value rests on elemental Nb and Ru, and a hybrid is poorly suited to a metal with partly filled d bands. The shift of VASP's values is 0.51 eV upwards.", "r²SCAN": {"program": "VASP, shifted towards our DFT code", "charge": 0, "energy_eV": 6.93}, "HSE06": {"program": "our DFT code", "charge": 0, "energy_eV": 7.03, "by_charge_with_fermi_level_at_valence_band_top_eV": {"+3": 3.57, "+2": 4.39, "+1": 5.55, "0": 7.03, "−1": 9.96, "−2": 13.37, "−3": 17.44}}, "rev-vdW-DF2": {"program": "VASP, shifted towards our DFT code", "charge": 0, "energy_eV": 6.96}, "agreement": {"on_the_sign": "they agree", "spread_eV": 0.1, "spread_as_percent_of_the_mean_size": 1}}, "explaining_quantities": {"about": "These are for the first supercell, and the charges that came out stable, except those whose energy is only an estimate. Each functional relaxes from the last one's structure, and stops once it's predicted to gain under 8 meV more (16 in r²SCAN, after its first step), so distances may be a few hundredths of an Å off its own minimum, or still the last one's. One k-point can split bonds that should be equal, by as much as 6% for a soft centre in a narrow gap, and so a splitting of that size doesn't show a real distortion. A guest's move off its site may be false too. Orbitals are Kohn–Sham ones at the supercell's one k-point, which misses the band edges, and count from that functional's own valence-band top with no correction for the cell's charge, so they aren't transition levels. The nearest atoms needn't all be bonded.", "host_band_edges_on_r²SCAN's_structure_with_the_mean_potentials_aligned": {"r²SCAN": {"valence_band_top_eV": 0.0, "conduction_band_bottom_eV": 3.94}, "HSE06": {"valence_band_top_eV": -0.71, "conduction_band_bottom_eV": 4.32}}, "host_static_permittivity_in_r²SCAN_principal_values": [24.3, 39.6, 39.6], "r²SCAN": {"moments_and_shares": "within VASP's atomic spheres", "nearest_atoms_of_the_replaced_atom_Å": {"O": [1.9, 1.9, 1.9, 2.13, 2.13, 2.14]}, "by_charge": {"+3": {"nearest_atoms_Å": {"O": [1.76, 1.78, 1.78, 1.9, 1.94, 2.02]}, "guest_off_its_site_Å": 0.1, "largest_move_of_a_host_atom_Å": 0.2, "the_cell's_moment_μB": 0, "highest_filled_orbital": {"eV": -0.03, "percent_on_the_guest": 0}, "lowest_empty_orbital": {"eV": 0.9, "percent_on_the_guest": 47}}, "+2": {"no_atom_moved_in_this_functional": true, "nearest_atoms_Å": {"O": [1.77, 1.82, 1.82, 1.96, 2.01, 2.01]}, "guest_off_its_site_Å": 0.07, "largest_move_of_a_host_atom_Å": 0.19, "the_cell's_moment_μB": 1, "moment_on_the_guest_μB": 0.63, "highest_filled_orbital": {"eV": 0.62, "percent_on_the_guest": 44}, "lowest_empty_orbital": {"eV": 0.97, "percent_on_the_guest": 48}}, "+1": {"nearest_atoms_Å": {"O": [1.82, 1.82, 1.87, 2.0, 2.02, 2.03]}, "guest_off_its_site_Å": 0.07, "largest_move_of_a_host_atom_Å": 0.13, "the_cell's_moment_μB": 2, "moment_on_the_guest_μB": 1.29, "highest_filled_orbital": {"eV": 0.82, "percent_on_the_guest": 45}, "lowest_empty_orbital": {"eV": 1.18, "percent_on_the_guest": 49}}, "0": {"nearest_atoms_Å": {"O": [1.88, 1.88, 1.9, 2.03, 2.03, 2.03]}, "guest_off_its_site_Å": 0.08, "largest_move_of_a_host_atom_Å": 0.08, "the_cell's_moment_μB": 3, "moment_on_the_guest_μB": 1.99, "highest_filled_orbital": {"eV": 0.92, "percent_on_the_guest": 46}, "lowest_empty_orbital": {"eV": 2.59, "percent_on_the_guest": 64}}, "-1": {"nearest_atoms_Å": {"O": [1.89, 1.98, 1.99, 2.02, 2.03, 2.03]}, "guest_off_its_site_Å": 0.13, "largest_move_of_a_host_atom_Å": 0.11, "the_cell's_moment_μB": 2, "moment_on_the_guest_μB": 1.48, "highest_filled_orbital": {"eV": 2.18, "percent_on_the_guest": 67}, "lowest_empty_orbital": {"eV": 2.88, "percent_on_the_guest": 68}}, "-2": {"nearest_atoms_Å": {"O": [1.98, 2.0, 2.01, 2.02, 2.03, 2.04]}, "guest_off_its_site_Å": 0.15, "largest_move_of_a_host_atom_Å": 0.14, "the_cell's_moment_μB": 1, "moment_on_the_guest_μB": 0.84, "highest_filled_orbital": {"eV": 2.56, "percent_on_the_guest": 70}, "lowest_empty_orbital": {"eV": 3.22, "percent_on_the_guest": 67}}, "-3": {"nearest_atoms_Å": {"O": [2.01, 2.01, 2.01, 2.02, 2.03, 2.04]}, "guest_off_its_site_Å": 0.18, "largest_move_of_a_host_atom_Å": 0.15, "the_cell's_moment_μB": 0, "highest_filled_orbital": {"eV": 2.87, "percent_on_the_guest": 71}, "lowest_empty_orbital": {"eV": 3.8, "percent_on_the_guest": 0}}}}, "HSE06": {"moments_and_shares": "Hirshfeld's and Voronoi's, in our DFT code", "nearest_atoms_of_the_replaced_atom_Å": {"O": [1.86, 1.87, 1.87, 2.13, 2.13, 2.14]}, "by_charge": {"+3": {"nearest_atoms_Å": {"O": [1.72, 1.73, 1.73, 1.86, 1.95, 2.09]}, "guest_off_its_site_Å": 0.15, "largest_move_of_a_host_atom_Å": 0.3, "the_cell's_moment_μB": 0, "highest_filled_orbital": {"eV": 0.0, "percent_on_the_guest": 0}, "lowest_empty_orbital": {"eV": 1.79, "percent_on_the_guest": 41}}, "+2": {"nearest_atoms_Å": {"O": [1.71, 1.76, 1.77, 1.94, 2.04, 2.06]}, "guest_off_its_site_Å": 0.1, "largest_move_of_a_host_atom_Å": 0.27, "the_cell's_moment_μB": 1, "moment_on_the_guest_μB": 0.55, "highest_filled_orbital": {"eV": 0.29, "percent_on_the_guest": 32}, "lowest_empty_orbital": {"eV": 2.08, "percent_on_the_guest": 44}}, "+1": {"nearest_atoms_Å": {"O": [1.76, 1.76, 1.85, 2.02, 2.04, 2.06]}, "guest_off_its_site_Å": 0.07, "largest_move_of_a_host_atom_Å": 0.17, "the_cell's_moment_μB": 2, "moment_on_the_guest_μB": 1.24, "highest_filled_orbital": {"eV": 0.61, "percent_on_the_guest": 34}, "lowest_empty_orbital": {"eV": 2.44, "percent_on_the_guest": 44}}, "0": {"nearest_atoms_Å": {"O": [1.86, 1.86, 1.87, 2.04, 2.05, 2.05]}, "guest_off_its_site_Å": 0.08, "largest_move_of_a_host_atom_Å": 0.06, "the_cell's_moment_μB": 3, "moment_on_the_guest_μB": 1.97, "highest_filled_orbital": {"eV": 0.72, "percent_on_the_guest": 34}, "lowest_empty_orbital": {"eV": 3.77, "percent_on_the_guest": 55}}, "-1": {"nearest_atoms_Å": {"O": [1.87, 1.98, 1.99, 2.03, 2.04, 2.04]}, "guest_off_its_site_Å": 0.13, "largest_move_of_a_host_atom_Å": 0.11, "the_cell's_moment_μB": 2, "moment_on_the_guest_μB": 1.46, "highest_filled_orbital": {"eV": 1.91, "percent_on_the_guest": 57}, "lowest_empty_orbital": {"eV": 4.21, "percent_on_the_guest": 58}}, "-2": {"nearest_atoms_Å": {"O": [1.99, 2.0, 2.03, 2.03, 2.05, 2.05]}, "guest_off_its_site_Å": 0.17, "largest_move_of_a_host_atom_Å": 0.14, "the_cell's_moment_μB": 1, "moment_on_the_guest_μB": 0.8, "highest_filled_orbital": {"eV": 2.49, "percent_on_the_guest": 62}, "lowest_empty_orbital": {"eV": 4.7, "percent_on_the_guest": 54}}, "-3": {"nearest_atoms_Å": {"O": [2.04, 2.05, 2.05, 2.06, 2.06, 2.07]}, "guest_off_its_site_Å": 0.2, "largest_move_of_a_host_atom_Å": 0.15, "the_cell's_moment_μB": 0, "highest_filled_orbital": {"eV": 3.12, "percent_on_the_guest": 64}, "lowest_empty_orbital": {"eV": 5.09, "percent_on_the_guest": 0}}}}, "DD-RSH-CAM": {"moments_and_shares": "Hirshfeld's and Voronoi's, in our DFT code", "nearest_atoms_of_the_replaced_atom_Å": {"O": [1.85, 1.86, 1.86, 2.13, 2.13, 2.13]}, "by_charge": {"+3": {"nearest_atoms_Å": {"O": [1.72, 1.74, 1.88, 1.9, 2.01, 2.06]}, "guest_off_its_site_Å": 0.31, "largest_move_of_a_host_atom_Å": 0.35, "the_cell's_moment_μB": 0, "moment_on_the_guest_μB": 1.1, "highest_filled_orbital": {"eV": 0.01, "percent_on_the_guest": 0}, "lowest_empty_orbital": {"eV": 3.22, "percent_on_the_guest": 42}}, "+2": {"nearest_atoms_Å": {"O": [1.78, 1.9, 1.9, 1.95, 1.96, 2.02]}, "guest_off_its_site_Å": 0.28, "largest_move_of_a_host_atom_Å": 0.19, "the_cell's_moment_μB": 1, "moment_on_the_guest_μB": 1.88, "highest_filled_orbital": {"eV": 0.11, "percent_on_the_guest": 22}, "lowest_empty_orbital": {"eV": 4.26, "percent_on_the_guest": 8}}, "+1": {"nearest_atoms_Å": {"O": [1.8, 1.82, 1.94, 1.95, 2.03, 2.05]}, "guest_off_its_site_Å": 0.19, "largest_move_of_a_host_atom_Å": 0.2, "the_cell's_moment_μB": 2, "moment_on_the_guest_μB": 1.94, "highest_filled_orbital": {"eV": 0.37, "percent_on_the_guest": 30}, "lowest_empty_orbital": {"eV": 4.32, "percent_on_the_guest": 7}}, "0": {"nearest_atoms_Å": {"O": [1.85, 1.85, 1.86, 2.04, 2.04, 2.05]}, "guest_off_its_site_Å": 0.08, "largest_move_of_a_host_atom_Å": 0.06, "the_cell's_moment_μB": 3, "moment_on_the_guest_μB": 2.1, "highest_filled_orbital": {"eV": 0.39, "percent_on_the_guest": 26}, "lowest_empty_orbital": {"eV": 5.03, "percent_on_the_guest": 55}}, "-1": {"nearest_atoms_Å": {"O": [1.85, 1.98, 1.99, 2.02, 2.03, 2.04]}, "guest_off_its_site_Å": 0.13, "largest_move_of_a_host_atom_Å": 0.11, "the_cell's_moment_μB": 2, "moment_on_the_guest_μB": 1.53, "highest_filled_orbital": {"eV": 1.77, "percent_on_the_guest": 55}, "lowest_empty_orbital": {"eV": 5.54, "percent_on_the_guest": 54}}, "-2": {"nearest_atoms_Å": {"O": [2.01, 2.02, 2.05, 2.05, 2.05, 2.06]}, "guest_off_its_site_Å": 0.16, "largest_move_of_a_host_atom_Å": 0.14, "the_cell's_moment_μB": 1, "moment_on_the_guest_μB": 0.85, "highest_filled_orbital": {"eV": 2.23, "percent_on_the_guest": 62}, "lowest_empty_orbital": {"eV": 5.93, "percent_on_the_guest": 46}}, "-3": {"nearest_atoms_Å": {"O": [2.07, 2.08, 2.08, 2.09, 2.1, 2.1]}, "guest_off_its_site_Å": 0.2, "largest_move_of_a_host_atom_Å": 0.16, "the_cell's_moment_μB": 0, "highest_filled_orbital": {"eV": 3.01, "percent_on_the_guest": 68}, "lowest_empty_orbital": {"eV": 6.15, "percent_on_the_guest": 0}}}}}, "structure": {"host": {"relaxed_in": "r²SCAN", "relaxed_by": "our DFT code", "cell": {"a": 5.138, "c": 13.884}, "sites": [["Li", "6a", 0, 0, 0], ["Nb", "6a", 0, 0, 0.2181], ["O", "18b", 0.0448, 0.3435, 0.2812]], "starting_structure": "a measured one from the Crystallography Open Database"}, "defect_in_r²SCAN": {"supercell_vectors_Å": [[-5.138, -8.899, 0.0], [-10.275, 0.0, 0.0], [-5.138, -2.966, -9.256]], "the_16_nearest_atoms_from_the_guest_by_charge_Å": {"+3": [["O", -0.65, 1.34, 0.95], ["O", -0.85, -1.29, 0.89], ["O", 1.5, -0.18, 0.94], ["O", 0.9, 1.14, -1.23], ["O", -1.5, 0.11, -1.23], ["O", 0.64, -1.44, -1.26], ["Li", 0.01, -0.05, -3.06], ["Li", 0.04, 3.02, -0.64], ["Li", -2.64, -1.53, -0.64], ["Li", 2.6, -1.6, -0.65], ["Li", 2.6, 1.52, 1.73], ["Li", -2.65, 1.42, 1.75], ["Li", 0.06, -3.06, 1.74], ["O", 1.52, 3.04, 0.94], ["O", -3.43, -0.27, 0.96], ["O", 1.91, -2.91, 0.96]], "+2": [["O", 1.51, -0.13, 0.91], ["O", -0.66, 1.41, 0.93], ["O", -0.91, -1.28, 0.92], ["O", -1.48, 0.15, -1.27], ["O", 0.89, 1.26, -1.29], ["O", 0.64, -1.41, -1.28], ["Li", 0.03, -0.01, -3.02], ["Li", 0.05, 2.99, -0.65], ["Li", -2.61, -1.49, -0.65], ["Li", 2.61, -1.55, -0.69], ["Li", 0.04, -2.99, 1.68], ["Li", -2.6, 1.46, 1.72], ["Li", 2.61, 1.56, 1.72], ["O", 1.91, -2.87, 0.92], ["O", -3.45, -0.21, 0.94], ["O", 1.56, 3.09, 0.94]], "+1": [["O", 1.55, -0.16, 0.93], ["O", -0.68, 1.41, 0.93], ["O", -0.93, -1.3, 0.96], ["O", -1.52, 0.12, -1.3], ["O", 0.64, -1.42, -1.29], ["O", 0.91, 1.26, -1.31], ["Li", 0.02, -0.01, -2.96], ["Li", 0.03, 2.95, -0.64], ["Li", -2.56, -1.5, -0.62], ["Li", 2.58, -1.53, -0.65], ["Li", 0.02, -2.97, 1.67], ["Li", 2.57, 1.5, 1.68], ["Li", -2.59, 1.45, 1.7], ["O", 1.56, 3.07, 0.94], ["O", 1.9, -2.91, 0.93], ["O", -3.47, -0.21, 0.95]], "0": [["O", 1.61, -0.18, 0.96], ["O", -0.65, 1.49, 0.96], ["O", -0.97, -1.31, 0.97], ["O", 0.91, 1.26, -1.3], ["O", 0.65, -1.44, -1.28], ["O", -1.56, 0.15, -1.29], ["Li", 0.0, 0.0, -2.93], ["Li", 0.01, 2.93, -0.61], ["Li", -2.54, -1.49, -0.61], ["Li", 2.56, -1.48, -0.61], ["Li", -2.56, 1.46, 1.66], ["Li", 0.02, -2.94, 1.66], ["Li", 2.55, 1.48, 1.68], ["O", 1.58, 3.08, 0.96], ["O", 1.89, -2.92, 0.96], ["O", -3.48, -0.18, 0.97]], "-1": [["O", 1.59, -0.2, 1.01], ["O", -0.68, 1.54, 1.05], ["O", -1.05, -1.32, 1.06], ["O", -1.58, 0.15, -1.24], ["O", 0.9, 1.28, -1.29], ["O", 0.61, -1.49, -1.24], ["Li", -0.02, -0.02, -2.86], ["Li", -0.02, 2.9, -0.54], ["Li", 2.51, -1.48, -0.57], ["Li", -2.54, -1.49, -0.55], ["Li", 2.51, 1.47, 1.71], ["Li", -0.03, -2.94, 1.7], ["Li", -2.57, 1.44, 1.72], ["O", 1.84, -2.93, 1.0], ["O", 1.57, 3.09, 1.01], ["O", -3.52, -0.18, 1.03]], "-2": [["O", -0.65, 1.54, 1.07], ["O", 1.67, -0.25, 1.08], ["O", 0.6, -1.5, -1.2], ["O", -1.58, 0.16, -1.25], ["O", -1.03, -1.32, 1.14], ["O", 0.99, 1.28, -1.24], ["Li", 0.01, -0.01, -2.81], ["Li", 0.0, 2.87, -0.53], ["Li", -2.49, -1.48, -0.53], ["Li", 2.51, -1.45, -0.53], ["Li", -2.53, 1.42, 1.73], ["Li", 2.52, 1.45, 1.72], ["Li", 0.02, -2.93, 1.75], ["O", 1.61, 3.08, 1.04], ["O", -3.49, -0.18, 1.04], ["O", 1.87, -2.96, 1.04]], "-3": [["O", 0.59, -1.51, -1.18], ["O", -1.03, -1.28, 1.16], ["O", 1.01, 1.26, -1.2], ["O", -1.6, 0.23, -1.21], ["O", -0.62, 1.57, 1.13], ["O", 1.68, -0.24, 1.13], ["Li", 0.01, 0.0, -2.75], ["Li", -2.46, -1.44, -0.5], ["Li", 0.0, 2.86, -0.49], ["Li", 2.49, -1.43, -0.49], ["Li", -2.51, 1.44, 1.76], ["Li", 0.03, -2.9, 1.78], ["Li", 2.51, 1.48, 1.76], ["O", -3.48, -0.15, 1.06], ["O", 1.88, -2.95, 1.07], ["O", 1.61, 3.12, 1.07]]}}}, "notes": {"on all the methods": ["Charges from +3 to −3 were calculated, in a supercell of 80 atoms whose images lie 10.3 Å apart. There, at one mean-value k-point, away from Γ, VASP relaxed 70 defect structures with PBEsol, and then, with r²SCAN, the best at each charge that the defect held. A relaxation stops, often at its first step in the second functional, once it is predicted to gain under 4 meV more in the first or 8 meV in the second (16 after its first step), and that gain is counted. One that runs out of steps may have up to 50 meV left. The size correction (after Kumagai and Oba) uses a static permittivity of 24 to 40 by axis. Of the structures in PBEsol, 28 began from random distortions, at charges of +3, +2, +1, 0, −1, −2 and −3. Where PBEsol left other forms near the best there, the lowest few were relaxed in r²SCAN too. That stage found no clearly lower state that is counted.", "No charge more positive than +3 was calculated, though it may reach one, so a level may be missing, and the formation energy too high.", "Only the nearest neighbours are listed, so longer bonds may be left out.", "Every value leaves out spin–orbit coupling, which in r²SCAN narrows the host's gap by 0.04 eV (1%).", "The host was relaxed with its symmetry kept. On a coarser k-mesh that both codes took, VASP's gap with the supercell's PAW files differs from our DFT code's in HSE06 by −0.108 eV (−2.2%), and in DD-RSH-CAM by −0.125 eV (−2.1%). The conduction-band bottom is set by our DFT code's gap, so depths below it from VASP's cells would change by as much against VASP's own.", "DD-RSH-CAM's share of exact exchange comes from the electronic permittivity in r²SCAN, and wasn't made self-consistent. Fitted to the screening in the random-phase approximation on r²SCAN's bands, its inverse range is 1.40 Å⁻¹.", "The search can still miss a lower structure. In 91 settled defects of a random sample, twelve further random starting structures at each charge that they held lowered the least energy at some Fermi level by over 0.1 eV in 11, in r²SCAN's first supercell. The median of those falls was 0.4 eV (17% of the gap), and the largest 1.9 eV. Counting unstable charges too, 27 of 424 states fell by over 0.1 eV. This record's values include no such further random structures.", "To scale any error here, 0.1 eV is 2% of this crystal's gap in HSE06. The tests and other runs of ours that the methods' notes cite mostly used earlier builds of the programs."], "on r²SCAN": ["Aligned by the mean electrostatic potential, HSE06's valence-band top lies 0.71 eV below r²SCAN's, and its conduction-band bottom 0.38 eV above r²SCAN's, whose gap is 3.94 eV with the supercell's settings. Unless it is said below, a deep level stays put while those edges move, so its depth changes by that edge's shift.", "With r²SCAN, VASP also relaxed the states that are stable or nearly so in a larger supercell, of 190 atoms whose images lie 13.7 Å apart, and corrected them likewise. That changed their energies by +0.03 eV at +3, +0.02 eV at +2, +0.01 eV at +1, 0.00 eV at 0, +0.06 eV at −1, +0.06 eV at −2 and +0.03 eV at −3. The results include those changes, while the structures and the relaxation that follows a capture are the first cell's. Any other charge takes the change of the nearest one that was repeated. Counting from the valence-band top, the first cell alone gave (+3/+2) at 1.26 eV; (+2/+1) at 1.48 eV; (+1/0) at 1.74 eV; (0/−1) at 3.12 eV; (−1/−2) at 3.54 eV; (−2/−3) at 3.94 eV.", "At a charge of −3, it has 6 O at 2.01 to 2.04 Å, where Nb had 6 O at 1.88 to 2.14 Å. At a charge of −2, with one unpaired electron and 78% of the atoms' spin on one Ru, it has 6 O at 1.98 to 2.04 Å, where Nb had 6 O at 1.88 to 2.14 Å. At a charge of −1, with two unpaired electrons and 76% of the atoms' spin on one Ru, it has 6 O at 1.89 to 2.03 Å, where Nb had 6 O at 1.88 to 2.14 Å. At a charge of 0, with three unpaired electrons and 70% of the atoms' spin on one Ru, it has 6 O at 1.88 to 2.03 Å, where Nb had 6 O at 1.88 to 2.14 Å. At a charge of +1, with two unpaired electrons and 68% of the atoms' spin on one Ru, it has 6 O at 1.82 to 2.03 Å, where Nb had 6 O at 1.88 to 2.14 Å.", "At a charge of −1 the defect can capture a hole from the valence-band top, which frees 3.19 eV. The atoms then move, by 1.5 amu^½ Å in mass-weighted distance, and give 0.77 eV to phonons, so the emission peaks at 2.42 eV. Of that relaxation, 0.32 eV is the correction for the cell's size, mostly for the ions' polarisation beyond it. The motion and its forces are only those within the cell. By the forces that set off that motion, the phonons' mean energy is 81 meV, and so the Huang–Rhys factor is 9.5. That makes the band 0.59 eV wide at half its height in the cold, and 0.62 eV at 300 K. The two states' parabolas cross 1.9 eV up, which is the classical barrier to capture without light. Any error in HSE06's gap passes into these energies. Stiff modes rule the phonons' mean energy, so the Huang–Rhys factor is a lower bound. This isn't the light of a transition within Ru's own d or f shells, which wasn't calculated. The hole is taken from its band's edge, though by this method it first traps itself in this crystal, by 0.74 eV, which would lower the zero-phonon line by as much. In our tests of an earlier version of this method in GaN, emission peaks were 0.15 to 0.9 eV too low, or 4 to 26% of its gap.", "Where Ru has a partly filled d or f shell, its levels are less sure, since r²SCAN misplaces such a shell.", "O₂ is taken as no richer than at 1000 K and 1 bar, and all else is at 0 K. With the Fermi level less than 1.30 eV above the valence-band top, or less than 1.36 eV below the conduction-band bottom, its energy is below zero, so it would form until it had pushed the Fermi level back.", "The charge +2 is stable by only 0.11 eV, which is within this method's error, so it may not be stable at all. Its structure at a charge of +3 and +2 isn't described here, and may differ by bonds that are broken or made. In such a compound of Nb, HSE06's gap may be too wide as well as too narrow, and the levels' depths err with it. The edges' error also passes into the formation energies of charged states, and of those with a shallow or localised carrier.", "The chemical potentials rest on energies at 0 K in r²SCAN, by our DFT code, of the elements, the host and any competing phases, each relaxed within its symmetry and searched for lower magnetic states in small cells. Those phases were picked from lists of known and predicted crystals by earlier calculations and learned potentials' estimates, so one may have been missed. Unmeasured cells that seem to be only the host with a little of the guest weren't counted."], "on HSE06": ["Our DFT code then relaxed the perfect cell and ten of the defect's structures in HSE06, on the same lattice. The perfect cell's atoms moved by up to 0.06 Å, which gained 0.96 eV, and the defect's structures were given the same moves beforehand. The valence-band top and the gap of 5.13 eV are HSE06's by our DFT code for the crystal's own cell, whose atoms were relaxed likewise, but on a k-mesh and with its symmetry kept. That widened the gap by 0.10 eV.", "At each structure's end our DFT code searched for a lower electronic state, with the net spin free. The atoms were held in that search, so it can miss a state that is lower only once they have moved. For the states that count it found none more than 0.03 eV lower.", "At a charge of +3 the defect was also relaxed from the structure and spin that it has in DD-RSH-CAM, which gave no clearly lower state that it holds tightly. At a charge of +2 the defect was also relaxed from the structure and spin that it has in DD-RSH-CAM, which gave no clearly lower state that it holds tightly. At a charge of +1 the defect was also relaxed from the structure and spin that it has in DD-RSH-CAM, which gave no clearly lower state that it holds tightly.", "With r²SCAN, VASP also relaxed the states that are stable or nearly so in a larger supercell, of 190 atoms whose images lie 13.7 Å apart, and corrected them likewise. That changed their energies by +0.03 eV at +3, +0.02 eV at +2, +0.01 eV at +1, 0.00 eV at 0, +0.06 eV at −1, +0.06 eV at −2 and +0.03 eV at −3. HSE06 wasn't run in that cell, and its energies at those charges are given the same changes. Any other charge takes the change of the nearest one that was repeated.", "As the Fermi level rises through the gap, the defect's charge goes from +3 to +2, then +1, then 0, then −1, then −2, then −3. (+3/+2) lies 0.82 eV above the valence-band top and 4.31 eV below the conduction-band bottom. (+2/+1) lies 1.16 eV above the valence-band top and 3.97 eV below the conduction-band bottom. (+1/0) lies 1.48 eV above the valence-band top and 3.65 eV below the conduction-band bottom. (0/−1) lies 2.94 eV above the valence-band top and 2.19 eV below the conduction-band bottom. (−1/−2) lies 3.41 eV above the valence-band top and 1.72 eV below the conduction-band bottom. (−2/−3) lies 4.07 eV above the valence-band top and 1.06 eV below the conduction-band bottom.", "Counting from the valence-band top, the study from r²SCAN's energies, in HSE06's gap of 5.03 eV on r²SCAN's structure, has (+3/+2) at 1.25 eV; (+2/+1) at 1.47 eV; (+1/0) at 1.72 eV; (0/−1) at 3.19 eV; (−1/−2) at 3.54 eV; (−2/−3) at 3.91 eV.", "At a charge of −3, it has 6 O at 2.04 to 2.07 Å, where Nb had 6 O at 1.84 to 2.14 Å. At a charge of −2, with one unpaired electron and 78% of the atoms' spin on one Ru, it has 6 O at 1.99 to 2.05 Å, where Nb had 6 O at 1.84 to 2.14 Å. At a charge of −1, with two unpaired electrons and 73% of the atoms' spin on one Ru, it has 6 O at 1.87 to 2.04 Å, where Nb had 6 O at 1.84 to 2.14 Å. At a charge of 0, with three unpaired electrons and 66% of the atoms' spin on one Ru, it has 6 O at 1.86 to 2.05 Å, where Nb had 6 O at 1.84 to 2.14 Å. At a charge of +1, with two unpaired electrons and 61% of the atoms' spin on one Ru, it has 6 O at 1.76 to 2.06 Å, where Nb had 6 O at 1.84 to 2.14 Å.", "The defect's own relaxation in HSE06 gained 0.14 eV at +3, 0.11 eV at +2, 0.06 eV at +1, 0.02 eV at 0, 0.04 eV at −1, 0.12 eV at −2 and 0.22 eV at −3.", "At a charge of −1 the defect can capture a hole from the valence-band top, which frees 2.94 eV. The atoms then move, by 1.7 amu^½ Å in mass-weighted distance, and give 0.91 eV to phonons, so the emission peaks at 2.02 eV. Of that relaxation, 0.35 eV is the correction for the cell's size, mostly for the ions' polarisation beyond it. The motion and its forces are only those within the cell. By the forces that set off that motion, the phonons' mean energy is 84 meV, and so the Huang–Rhys factor is 11. That makes the band 0.65 eV wide at half its height in the cold, and 0.68 eV at 300 K. The two states' parabolas cross 1.1 eV up, which is the classical barrier to capture without light. Any error in HSE06's gap passes into these energies. Stiff modes rule the phonons' mean energy, so the Huang–Rhys factor is a lower bound. This isn't the light of a transition within Ru's own d or f shells, which wasn't calculated. This hybrid's light, as it's calculated here, wasn't checked against measurement.", "Where Ru has a partly filled d or f shell, its levels are less sure, since its starting structures and spins come from semilocal functionals, and a hybrid too can misplace such a shell.", "In such a compound of Nb, HSE06's gap may be too wide as well as too narrow, and the levels' depths err with it.", "The search can miss holes that are trapped on separate anions, and the hybrid was given a further start for them only where its notes say so, on one choice of atoms. So a state with several holes may lie lower than any here, by some tenths of an eV or more, which would move or add levels on the valence band's side."], "on DD-RSH-CAM": ["Our DFT code then relaxed the perfect cell and ten of the defect's structures in DD-RSH-CAM, on the same lattice. The perfect cell's atoms moved by up to 0.08 Å, which gained 1.75 eV, and the defect's structures were given the same moves beforehand. The valence-band top and the gap of 6.19 eV are DD-RSH-CAM's by our DFT code for the crystal's own cell, whose atoms were relaxed likewise, but on a k-mesh and with its symmetry kept. That widened the gap by 0.16 eV. DD-RSH-CAM's share of exact exchange falls from 100% at short range to 20% at long range, which is the inverse of the crystal's electronic permittivity, and is half way between at 0.3 Å. Where a band edge is made of d levels whose shell isn't full, DD-RSH-CAM's gap can be far too wide: by 1 to 3 eV in the monoxides from MnO to NiO (Liu et al., 2020, J. Phys.: Condens. Matter 32, 015502). In our tests it is 0.7 eV too wide in TiO₂, whose shell is empty, and in LiCoO₂, whose cobalt has no moment, it is 6.5 eV where HSE06 gives 4.2.", "At each structure's end our DFT code searched for a lower electronic state, with the net spin free. The atoms were held in that search, so it can miss a state that is lower only once they have moved. At a charge of +3 the state that counts is that search's, with opposed moments and no net spin, and lies 0.93 eV below the state with no net spin from which the search began, which is part of its gain on relaxing. At a charge of +2 the state that counts is that search's, with one unpaired electron, and lies 0.49 eV below the state with one unpaired electron from which the search began, which is part of its gain on relaxing.", "At a charge of +3 the defect was also relaxed from the structure and spin that it has in HSE06, which gave no clearly lower state that it holds tightly. At a charge of +2 the defect was also relaxed from the structure and spin that it has in HSE06, which gave no clearly lower state that it holds tightly. At a charge of +1 the defect was also relaxed from the structure and spin that it has in HSE06, which gave no clearly lower state that it holds tightly.", "With r²SCAN, VASP also relaxed the states that are stable or nearly so in a larger supercell, of 190 atoms whose images lie 13.7 Å apart, and corrected them likewise. That changed their energies by +0.03 eV at +3, +0.02 eV at +2, +0.01 eV at +1, 0.00 eV at 0, +0.06 eV at −1, +0.06 eV at −2 and +0.03 eV at −3. DD-RSH-CAM wasn't run in that cell, and its energies at those charges are given the same changes. Any other charge takes the change of the nearest one that was repeated.", "As the Fermi level rises through the gap, the defect's charge goes from +3 to +2, then +1, then 0, then −1, then −2, then −3. (+3/+2) lies 1.23 eV above the valence-band top and 4.97 eV below the conduction-band bottom. (+2/+1) lies 1.92 eV above the valence-band top and 4.28 eV below the conduction-band bottom. (+1/0) lies 2.07 eV above the valence-band top and 4.13 eV below the conduction-band bottom. (0/−1) lies 3.49 eV above the valence-band top and 2.71 eV below the conduction-band bottom. (−1/−2) lies 3.99 eV above the valence-band top and 2.20 eV below the conduction-band bottom. (−2/−3) lies 4.74 eV above the valence-band top and 1.45 eV below the conduction-band bottom.", "Counting from the valence-band top, the study from r²SCAN's energies, in HSE06's gap of 5.0 eV, has (+3/+2) at 1.25 eV; (+2/+1) at 1.47 eV; (+1/0) at 1.72 eV; (0/−1) at 3.19 eV; (−1/−2) at 3.54 eV; (−2/−3) at 3.91 eV. That puts (+3/+2) 3.78 eV, (+2/+1) 3.56 eV, (+1/0) 3.31 eV, (0/−1) 1.84 eV, (−1/−2) 1.49 eV and (−2/−3) 1.12 eV below HSE06's conduction-band bottom.", "At a charge of −3, it has 6 O at 2.07 to 2.10 Å, where Nb had 6 O at 1.83 to 2.13 Å. At a charge of −2, with one unpaired electron and 84% of the atoms' spin on one Ru, it has 6 O at 2.01 to 2.06 Å, where Nb had 6 O at 1.83 to 2.13 Å. At a charge of −1, with two unpaired electrons and 76% of the atoms' spin on one Ru, it has 6 O at 1.85 to 2.04 Å, where Nb had 6 O at 1.83 to 2.13 Å. At a charge of 0, with three unpaired electrons and 70% of the atoms' spin on one Ru, it has 6 O at 1.85 to 2.05 Å, where Nb had 6 O at 1.83 to 2.13 Å. At a charge of +1, with two unpaired electrons and 74% of the atoms' spin on one Ru and one O, it has 6 O at 1.80 to 2.05 Å, where Nb had 6 O at 1.83 to 2.13 Å.", "The defect's own relaxation in DD-RSH-CAM gained 1.34 eV at +3, 0.88 eV at +2, 0.35 eV at +1, 0.03 eV at 0, 0.07 eV at −1, 0.24 eV at −2 and 0.48 eV at −3.", "At a charge of −1 the defect can capture a hole from the valence-band top, which frees 3.49 eV. The atoms then move, by 1.8 amu^½ Å in mass-weighted distance, and give 0.98 eV to phonons, so the emission peaks at 2.51 eV. Of that relaxation, 0.36 eV is the correction for the cell's size, mostly for the ions' polarisation beyond it. The motion and its forces are only those within the cell. By the forces that set off that motion, the phonons' mean energy is 85 meV, and so the Huang–Rhys factor is 12. That makes the band 0.68 eV wide at half its height in the cold, and 0.70 eV at 300 K. The two states' parabolas cross 1.6 eV up, which is the classical barrier to capture without light. Any error in DD-RSH-CAM's gap passes into these energies. Stiff modes rule the phonons' mean energy, so the Huang–Rhys factor is a lower bound. This isn't the light of a transition within Ru's own d or f shells, which wasn't calculated. This hybrid's light, as it's calculated here, wasn't checked against measurement.", "Where Ru has a partly filled d or f shell, its levels are less sure, since its starting structures and spins come from semilocal functionals, and a hybrid too can misplace such a shell.", "The charge +1 is stable by only 0.07 eV, which is within this method's error, so it may not be stable at all.", "The search can miss holes that are trapped on separate anions, and the hybrid was given a further start for them only where its notes say so, on one choice of atoms. So a state with several holes may lie lower than any here, by some tenths of an eV or more, which would move or add levels on the valence band's side."]}, "run_times": ["HSE06 single point, with a search for lower states, in our DFT code, 2 runs (80 atoms): 359 to 395 s each on 8 vCPUs (AMD EPYC).", "HSE06 relaxation, with a search for lower states, in our DFT code, 11 runs (80 atoms): 281 to 4,697 s each on 8 vCPUs (AMD EPYC, Intel Xeon).", "HSE06 band edges of the host in our DFT code (10 atoms): 14 s on 16 vCPUs (AMD EPYC).", "HSE06 relaxation of the host's own cell in our DFT code (10 atoms): 31 s on 8 vCPUs (AMD EPYC).", "HSE06 band edges of the host in our DFT code (10 atoms): 104 s on 8 vCPUs (Intel Xeon).", "DD-RSH-CAM single point, with a search for lower states, in our DFT code, 2 runs (80 atoms): 384 to 473 s each on 8 vCPUs (AMD EPYC).", "DD-RSH-CAM relaxation, with a search for lower states, in our DFT code, 11 runs (80 atoms): 386 to 11,716 s each on 8 vCPUs (AMD EPYC, Intel Xeon).", "DD-RSH-CAM band edges of the host in our DFT code (10 atoms): 30 s on 16 vCPUs (AMD EPYC).", "DD-RSH-CAM relaxation of the host's own cell in our DFT code (10 atoms): 57 s on 8 vCPUs (AMD EPYC).", "DD-RSH-CAM band edges of the host in our DFT code (10 atoms): 84 s on 8 vCPUs (Intel Xeon).", "HSE06 single point of a reference in our DFT code, 2 runs (1 to 2 atoms): 20 to 45 s each on 8 vCPUs (AMD EPYC).", "r²SCAN single point, with a search for lower states, in our DFT code, 8 runs (80 atoms): 29 to 238 s each on 8 vCPUs (AMD EPYC, Intel Xeon).", "r²SCAN single point of a reference in our DFT code, 2 runs (1 to 2 atoms): 5 to 10 s each on 8 vCPUs (AMD EPYC).", "G₀W₀ of the host in our DFT code (10 atoms): 11 s on 16 vCPUs (AMD EPYC).", "G₀W₀ of a doped supercell in our DFT code, 2 runs (80 atoms): 63 s each on 16 vCPUs (AMD EPYC)."]}